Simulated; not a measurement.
{"formula": "Sc2AgIn", "space_group": "P4/mmm", "property": "relaxed structure and formation energy", "method": {"name": "r²SCAN", "program": "dft", "known_error": "On alloys and other crystals with few anions or none in our tests, it missed measured formation enthalpies by 0.05 eV per atom and volumes by 1.5% on average. Its competing phases and elements may have used any of our builds. Put on one zero, their energies agreed within 0.13 meV per atom in nine of ten, but about one magnetic run in fifty ended in another state."}, "notes": ["A learned potential took the relaxation's first steps, and DFT finished it. No distortion of lower symmetry was looked for, except any that an order of spins or orbitals brings, so the crystal may be unstable against one.", "The hull is built from a list of measured and predicted phases of these elements, in the same method. Most of those were relaxed by a learned potential and then loosely by DFT, which in a few left the potential's cell as it was.", "In our tests the cohesive energies of 22 transition metals missed by 0.4 eV per atom on average, and a compound carries its elements' errors in proportion.", "The states at the Fermi level are averaged over about 0.1 eV.", "The formation energy is relative to hcp Sc (ferromagnetic in r²SCAN, unlike the real metal; the moments lower that metal by about 40 meV per Sc atom), fcc Ag and tetragonal In."], "values": {"formation_energy_eV_per_atom": -0.415, "energy_above_hull_meV_per_atom": 12, "cohesive_energy_eV_per_atom": 3.75, "band_gap_eV": 0.0, "states_at_fermi_level_per_eV_per_atom": 0.7, "unenhanced_sommerfeld_coefficient_mJ_per_K2_per_mol_of_atoms": 1.66, "density_g_per_cm3": 6.12, "volume_Å3_per_atom": 21.2, "magnetic_order": "none", "dimensions_of_bonding": 3, "is_polar": false, "nearest_neighbours_Å": {"Sc–Ag": 2.95, "Sc–In": 3.09}, "neighbours": {"Sc": "4 Ag at 2.95 Å, 4 In at 3.09 Å and 5 Sc (1 at 3.36 and 4 at 3.44 Å)", "Ag": "8 Sc at 2.95 Å and 4 Ag at 3.44 Å", "In": "8 Sc at 3.09 Å and 4 In at 3.44 Å"}, "shortest_distances_of_other_pairs_Å": {"Ag–In": 3.59}, "lowest_mixture_of_other_formulas": [{"formula": "ScAg2", "space_group": "I4/mmm", "share_of_atoms": 0.375, "formation_energy_eV_per_atom": -0.292, "structure_is_from": "the Materials Project"}, {"formula": "Sc2In", "space_group": "P6_3/mmc", "share_of_atoms": 0.375, "formation_energy_eV_per_atom": -0.477, "structure_is_from": "the Materials Project"}, {"formula": "ScIn", "space_group": "P4/mmm", "share_of_atoms": 0.25, "formation_energy_eV_per_atom": -0.556, "structure_is_from": "the Materials Project"}], "energy_above_that_mixture_meV_per_atom": 12}, "structure": {"cell": {"a": 3.435, "c": 7.187}, "sites": [["Sc", "2g", 0, 0, 0.234], ["Ag", "1c", 0.5, 0.5, 0], ["In", "1d", 0.5, 0.5, 0.5]], "relaxed_in": "r²SCAN", "before_relaxation": {"source": "a calculated one from the Open Quantum Materials Database", "space_group": "P4/mmm", "cell": {"a": 3.441, "c": 7.224}, "sites": [["Sc", "2g", 0, 0, 0.2351], ["Ag", "1c", 0.5, 0.5, 0], ["In", "1d", 0.5, 0.5, 0.5]]}}, "notes_on_the_results": {"notes": ["Another structure of this formula, one from the Materials Project in space group Fm-3m, lies 11 meV per atom below the crystal. That structure has a formation energy of −0.426 eV per atom and 21.2 Å³ per atom, and is listed with 4 atoms in its primitive cell. On its own mesh of k-points, that structure's gap is zero in r²SCAN.", "No lower state came from starting with parallel or opposed spins. The first, coarse run had moments, which died in the relaxation."]}, "run_times": {"relaxation_and_ground_state": ["The learned potential PET-MAD, first guess at the structure, which DFT may not use (4 atoms): 10 s on 4 vCPUs (AMD EPYC).", "r²SCAN single point, 12 runs: from 4 s (4 atoms, 384 k-points, light settings) to 17 s (8 atoms, 196 k-points, spin-polarised, light settings) on 4 vCPUs (AMD EPYC), summing to 1.9 min.", "r²SCAN relaxation, 2 runs (4 atoms, 432 k-points, spin-polarised, 4 steps): 13 to 14 s each on 4 vCPUs (AMD EPYC).", "r²SCAN relaxation (4 atoms, 2,400 k-points, 5 steps): 8 s on 16 vCPUs (AMD EPYC).", "r²SCAN single point with band energies (4 atoms, 512 k-points, bands at 228 k-points): 9 s on 4 vCPUs (AMD EPYC).", "Together these used 13 vCPU-minutes."]}}